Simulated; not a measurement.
{"formula": "Au", "space_group": "Fm-3m", "property": "relaxed structure and ground state", "method": {"name": "BEEF-vdW", "program": "VASP 6.6.1", "in_general": "The crystal is relaxed with density functional theory in VASP, a plane-wave PAW code, using BEEF-vdW, a nonlocal van der Waals functional that was trained on molecules, solids and surfaces, with spin. DFT starts from a learned potential's guess (PET-MAD or PET-OMat) where that lies near the starting structure, and from the starting structure too where the guess goes far. A few collinear magnetic orders are tried wherever a moment survives, and the relaxation keeps the starting symmetry unless such an order lowers it. All this is at 0 K, for perfectly ordered crystals, without zero-point energy, spin–orbit coupling or a Hubbard U. VASP gives the energies, forces and stresses, and our own optimiser moves the atoms and the cell, with the stress corrected for the finite cutoff."}, "structure": {"cell": {"a": 4.211}, "sites": [["Au", "4a", 0, 0, 0]], "relaxed_in": "BEEF-vdW", "starting_structure": "a measured one from the Crystallography Open Database", "before_relaxation": {"space_group": "Fm-3m", "cell": {"a": 4.072}, "sites": [["Au", "4a", 0, 0, 0]]}}, "values": {"volume_Å3_per_atom": 18.67, "density_g_per_cm3": 17.52, "formation_energy_eV_per_atom": 0.0, "band_gap_eV": 0.0, "magnetic_order": "none"}, "measured": ["Measured at 293 K: a = 4.072 Å (Suh et al., Journal of Materials Science, 1988; COD 9013035). The relaxed volume is 10.6% larger."], "notes_on_the_results": {"notes": ["Relaxed Au: space group Fm-3m, 1 atom in the primitive cell, 18.67 Å³ per atom, 17.52 g/cm³", "Neighbours: Au has 12 Au at 2.98 Å [cuboctahedron].", "Formation energy: 0.000 eV per atom, from fcc Au (space group Fm-3m).", "Magnetism: no moments. No lower state came from starting with parallel spins.", "Band gap (BEEF-vdW): none, so it is a metal. The density of states at the Fermi level, averaged over about 0.1 eV, is 0.29 per eV per atom."]}, "run_times": {"this_calculation": ["VASP, BEEF-vdW single point, 3 runs (1 atom, light settings): from 11 s (13×13×13 k-mesh) to 18 s (13×13×13 k-mesh, spin-polarised) on 16 vCPUs (AMD EPYC), summing to 43 s.", "The learned potential PET-OMat, finite-difference Hessian to precondition DFT's relaxation, 2 runs (1 atom): 7 to 9 s each on 4 vCPUs (AMD EPYC).", "VASP, BEEF-vdW relaxation, 2 runs (1 atom, 3 steps): 44 s (14×14×14 k-mesh) and 45 s (18×18×18 k-mesh) on 16 vCPUs (AMD EPYC).", "VASP, BEEF-vdW single point with band energies (1 atom, 13×13×13 k-mesh, bands at 199 k-points): 17 s on 16 vCPUs (Intel Xeon).", "Together these used 41 vCPU-minutes."]}}